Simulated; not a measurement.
{"formula": "B4C", "space_group": "R-3m", "property": "relaxed structure and ground state", "method": {"name": "r²SCAN", "program": "VASP 6.6.1", "in_general": "The crystal is relaxed with density functional theory in VASP, a plane-wave PAW code, using r²SCAN, a meta-GGA functional, with spin. DFT starts from a learned potential's guess (PET-MAD or PET-OMat) where that lies near the starting structure, and from the starting structure too where the guess goes far. A few collinear magnetic orders are tried wherever a moment survives, and the relaxation keeps the starting symmetry unless such an order lowers it. All this is at 0 K, for perfectly ordered crystals, without zero-point energy, spin–orbit coupling, a Hubbard U or long-range dispersion forces. VASP gives the energies, forces and stresses, and our own optimiser moves the atoms and the cell, with the stress corrected for the finite cutoff.", "caveats": ["This is the ideal B₁₂(CCC) structure that was first published. Real boron carbide has mostly B₁₁C icosahedra and C–B–C chains, and a model of that is calculated apart."]}, "structure": {"cell": {"a": 5.632, "c": 12.07}, "sites": [["B", "18h", 0.108, 0.892, 0.3861], ["B", "18h", 0.166, 0.834, 0.1404], ["C", "3a", 0, 0, 0], ["C", "6c", 0, 0, 0.1098]], "relaxed_in": "r²SCAN", "starting_structure": "a calculated one from the Materials Project", "before_relaxation": {"space_group": "R-3m", "cell": {"a": 5.634, "c": 12.077}, "sites": [["B", "18h", 0.108, 0.892, 0.3861], ["B", "18h", 0.1659, 0.8341, 0.1405], ["C", "3a", 0, 0, 0], ["C", "6c", 0, 0, 0.1099]]}}, "values": {"volume_Å3_per_atom": 7.37, "density_g_per_cm3": 2.49, "formation_energy_eV_per_atom": -0.046, "cohesive_energy_eV_per_atom": 6.5, "band_gap_eV": 1.79, "least_direct_gap_eV": 1.83, "magnetic_order": "none"}, "notes_on_the_results": {"notes": ["Relaxed B₄C: space group R-3m, 15 atoms in the primitive cell, 7.37 Å³ per atom, 2.49 g/cm³", "Neighbours: B1 has 6 B at 1.71 to 1.82 Å. B2 has 1 C at 1.66 Å and 5 B (2 at 1.75, 2 at 1.78 and 1 at 1.79 Å). C1 has 2 C at 1.33 Å (180° apart). C2 has 1 C at 1.33 Å and 3 B at 1.66 Å.", "Formation energy: −0.046 eV per atom, from α-rhombohedral B (space group R-3m) and graphite (space group P6_3/mmc).", "Cohesive energy: 6.50 eV per atom, from free atoms. The elements' own are B 6.16, C 7.61.", "Magnetism: no moments survive from a start with parallel spins.", "Band gap (r²SCAN): 1.79 eV, indirect, from a point near k = (0.33, 0, 0.29) to a point near k = (0.54, 0, 0.17). At their nearest, the two edges' k-points lie 0.28 Å⁻¹ apart. The least direct gap is 1.83 eV, at the zone-boundary point k = (0.5, 0, 0.5). Here k is in the reciprocal axes of the conventional cell."]}, "run_times": {"this_calculation": ["The learned potential PET-MAD, first guess at the structure, which DFT may not use (15 atoms): 11 s on 4 vCPUs (AMD EPYC).", "VASP, r²SCAN single point, 2 runs (15 atoms): 42 s (50 k-points, spin-polarised, light settings) and 56 s (243 k-points) on 4 vCPUs (AMD EPYC).", "The learned potential PET-OMat, finite-difference Hessian to precondition DFT's relaxation (15 atoms): 10 s on 4 vCPUs (AMD EPYC).", "VASP, r²SCAN relaxation (15 atoms, 50 k-points, 2 steps): 52 s on 4 vCPUs (AMD EPYC).", "VASP, r²SCAN single point with band energies (15 atoms, 80 k-points, bands at 109 k-points): 1.7 min on 4 vCPUs (AMD EPYC).", "Together these used 18 vCPU-minutes."]}}